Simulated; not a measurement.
{"formula": "HgSn4Se8", "space_group": "R-3m", "property": "Bader charges", "method": {"name": "r²SCAN+rVV10, with Bader's analysis of the density", "program": "our DFT code", "known_error": "In our tests on over 100 crystals, our DFT code's and VASP's mean charges of an element differed by 0.01 e in the median, and by about 0.3 e at most, in perchlorates, where our DFT code's match a calculation with all the electrons."}, "notes": ["Sites are numbered by element in the order of the structure's list, and are given only where an element's atoms differ by 0.05 e or more.", "A Bader charge is not an oxidation state: in a salt it's usually smaller, and in an alloy it also counts how the atoms share the space.", "Our own script averages the atoms' charges, and gives any maximum of the density on a bond between two like atoms of a non-metal or metalloid to those atoms.", "Electrons between the atoms, as in an electride, count as an atom's unless the density has a maximum there.", "The values leave out spin–orbit coupling."], "structure": {"cell": {"a": 7.79, "c": 19.807}, "sites": [["Hg", "3a", 0, 0, 0], ["Sn", "3b", 0, 0, 0.5], ["Sn", "9d", 0.5, 0, 0.5], ["Se", "6c", 0, 0, 0.246], ["Se", "18h", 0.167, 0.833, 0.0859]], "relaxed_in": "r²SCAN+rVV10", "starting_structure": "a calculated one from the Alexandria database"}, "values": {"mean_charges_e": {"Hg": 0.4, "Sn": 1.25, "Se": -0.68}, "charges_of_unlike_sites_e": {"Sn1": 1.14, "Sn2": 1.29}, "mean_basin_volumes_Å3": {"Hg": 22.2, "Sn": 17.8, "Se": 31.7}}, "ground_state": {"method": "r²SCAN+rVV10", "program": "our DFT code", "energy_above_hull_meV_per_atom": 28, "magnetic_order": "none"}, "run_times": {"this_property": ["Our DFT code, r²SCAN+rVV10 single point with Bader charges (13 atoms, 320 k-points): 10 s on 16 vCPUs (AMD EPYC)."]}}